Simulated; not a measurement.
{"film": "amorphous In–Ga oxide (In:Ga = 1:2)", "defect": "an added water molecule", "series": "Water molecules in amorphous In–Ga oxide (In:Ga = 1:2), from site to site", "method": "Plane-wave PAW DFT in our DFT code, at the one k-point (¼, ¼, ¼) and at the film's own fixed lattice. r²SCAN found the structures, with the middle of a smooth cutoff at 330 eV in the searches and then at 540 eV. HSE06, DD-PBE0 and HISS are single points at those structures, at 510 eV. DD-PBE0 has 1/ε∞ = 0.284 of exact exchange, by the film's calculated ε∞, and HISS is a double range-separated hybrid. An even number of electrons was relaxed without spin, and then tested for a lower magnetic state in r²SCAN, but not in the hybrids. \"HSE06, relaxed\" is no single point, but has each structure converged again in HSE06. At each charge DFT relaxed starting structures about the site. Where a first round of those gave a form of the wanted sort, with an even number of electrons, a learned potential proposed more. The lowest form of that sort was taken, which needn't be the lowest in the cell. Where hops were searched, it then settled, step by step, into any lower minimum that it reaches with its charge kept, either over less than 0.2 eV or, if that minimum is no hop away, by a way no higher than its lowest hop. The film wasn't annealed about it. Only the neutral molecule was searched, whole or split into two hydroxyls. For those, each H in turn was also tried on every O within 6 Å of the chosen one, so they needn't be neighbours. The first starts lay within about 3.5 Å of the chosen O, and were followed wherever they relaxed to. No dispersion correction was added, which would lower a molecule's energy in the film. Its turning and rattling are treated as harmonic vibrations, which is crude in a wide void. A formation energy counts from the free molecule at rest. The edges are from a 2×2×2 mesh through Γ. Electrons that spread over more than a quarter of the atoms are the band's, and give no value. Atoms' charges and spins, lengths and harmonic wavenumbers are r²SCAN's, the last with all but the defect's own atoms held. A free energy adds the ideal gases, those atoms' modes and an O₂'s spin states, less the chosen O's three modes for each O of the film that those atoms include or replace, and no other change in the film's vibrations or edges. To see whether the glass itself had relaxed, each of r²SCAN's forms was undone and relaxed, which can miss a gain. A form one hop away wasn't, and may include one. It's the end of a hop that was recorded, and others may end lower. In, Ga and Zn count as bonded to O, F or N within 2.65, 2.35 and 2.5 Å, and to Cl within 0.35 more. Two anions are bonded within 2.1 Å, or 2.3 with Cl. A metal's count of O leaves out an added O₂. Its bond to O is broken or made if it passes that length by 0.15 Å on both sides. Coordinates are in Å from the middle of the defect's anions, or from the O that has most of a lone hole, as are a form's distances to the chosen site and to other forms. The film's change leaves out any atom that is added or taken out, with its bonds.", "film's_making": "The film is modelled by 8 cubic, periodic and stoichiometric cells of 180 atoms, with no surface and no hydrogen of their own. A learned potential cooled each from a melt, at 10 K/ps from 1,900 to 700 K, at no pressure. r²SCAN relaxed the cells to zero pressure, though a cube keeps a shear stress of about 1 GPa, and aged them: it put a vacancy (neutral, and +2) or a proton at each O, or a hydride beside each metal atom, relaxed, undid that and relaxed again, and kept any form that was over 0.04 eV lower with no O–O or metal–metal bond. A wider search can still find lower ones. A sputtered or ALD film isn't made so, and its structure may differ.", "known_errors": "At 30 sites of ten such defects in three compositions, r²SCAN's search was repeated with up to twice the starts and other random shakes. Of their 55 forms, 51 kept their energy within 0.05 eV. The other four differed by 0.3 to 0.5 eV (20 to 35% of r²SCAN's mean gap), two each way, so a search can miss a lower form. In cells four times as large, relaxed again in r²SCAN at the lower cutoff and with no new search, 55 formation energies moved by 0.13 eV, and 39 levels by 0.12 (root mean squares; both about 9% of that gap). Those of charged added O, of two holes and of two trapped electrons moved by up to 0.5. At the same structures, 16 r²SCAN levels differed in VASP by 0.04 eV, and 47 formation energies by 0.08 (root mean squares; 3 and 6% of that gap).", "lab_check": "No energy or level of this defect in an amorphous film was compared with a measurement, so those and their trends with composition are unchecked. In crystals, the enthalpies of making Zn(OH)₂, GaOOH and In(OH)₃ from their metals' oxides and water vapour were compared with measured ones, at 298 K and with r²SCAN's harmonic modes. HSE06's were 20% off (0.14 eV for each H₂O; a root mean square), within our bar of 0.2 eV, DD-PBE0's 19%, HISS's 18% and r²SCAN's 6%. HSE06's changes between metals were off by 97% of the measured changes (0.2 eV), which misses our bar of 50%, mostly as it binds GaOOH's water too weakly. The other hybrids' were about as far off, and r²SCAN's by 25%.", "cell": {"atoms": "In24 Ga48 O108", "side_Å": 13.18, "film's_density_g/cm³": 5.82}, "site": "cell 8, site 87, an O that was chosen beside its cell's widest void", "cell's_gap_eV": {"r²SCAN": 1.74, "HSE06": 2.8, "DD-PBE0": 3.84, "HISS": 3.78, "HSE06, relaxed": 2.84}, "charges": [{"charge": "0", "starting_structures": "173", "it_is": "two hydroxyls", "its_anions": [{"atom": "O", "its_metals_(and_how_many_O_each_has)": "Ga at 1.84 Å (4 O), Ga at 1.94 Å (5 O)", "Bader_charge_e": -1.32}, {"atom": "O", "its_metals_(and_how_many_O_each_has)": "Ga at 1.93 Å (5 O), Ga at 2.01 Å (5 O)", "Bader_charge_e": -1.31}], "hydrogen": [{"nearest_O_Å": 0.967, "next_O_Å": 2.01, "between_those_O_Å": 2.69, "nearest_O's_metals": "Ga at 1.93 Å (5 O), Ga at 2.01 Å (5 O)", "other_H_Å": 4.624, "Bader_charge_e": 0.61}, {"nearest_O_Å": 1.005, "next_O_Å": 1.59, "between_those_O_Å": 2.57, "nearest_O's_metals": "Ga at 1.84 Å (4 O), Ga at 1.94 Å (5 O)", "other_H_Å": 4.624, "Bader_charge_e": 0.65}], "from_the_chosen_site_Å": 4.04, "film's_change": {"furthest_move": "O by 0.57 Å", "move_over_0.5_Å": "1 O", "bonds_made": "1 In–O and 1 Ga–O"}, "atoms_within_3.5_Å_xyz": "O -0.40 -0.13 -0.78; Ga 0.55 -0.80 0.69; H 0.11 1.34 -1.12; O 2.02 0.46 0.50; O 0.12 -0.16 2.45; O 0.67 2.14 -1.34; O -0.67 -2.14 1.34; O 1.41 -2.18 -0.39; In 0.58 -1.13 -2.41; In -2.45 -0.26 -1.34; H -1.12 -2.73 0.72; Ga 2.34 2.09 -0.34", "its_own_atoms'_wavenumbers_cm⁻¹": [3677, 2902, 1246, 879, 847, 648, 601, 496, 449, 413, 250, 195], "formation_energy_eV": {"r²SCAN": -1.46, "HSE06": -1.08, "DD-PBE0": -1.1, "HISS": -1.12, "HSE06, relaxed": -1.09}, "to_add_for_a_free_energy_eV": {"against": "0.01 bar of H₂O", "100 °C": 0.85}, "lowest_form_of_the_other_sort": {"it_is": "a whole molecule", "its_anions": [{"atom": "O", "its_metals_(and_how_many_O_each_has)": "In at 2.29 Å (5 O)", "Bader_charge_e": -1.29}], "hydrogen": [{"nearest_O_Å": 1.002, "next_O_Å": 1.61, "between_those_O_Å": 2.55, "nearest_O's_metals": "In at 2.29 Å (5 O)", "other_H_Å": 1.546, "Bader_charge_e": 0.64}, {"nearest_O_Å": 0.987, "next_O_Å": 1.76, "between_those_O_Å": 2.62, "nearest_O's_metals": "In at 2.29 Å (5 O)", "other_H_Å": 1.546, "Bader_charge_e": 0.63}], "from_the_chosen_site_Å": 2.62, "film's_change": {"furthest_move": "O by 0.50 Å", "bonds_broken": "1 In–O and 1 Ga–O"}, "atoms_within_3.5_Å_xyz": "O 0.00 0.00 0.00; H -0.38 0.19 0.89; H -0.09 0.89 -0.46; In 1.85 -1.29 -0.42; Ga -1.13 -1.72 -1.27; O 0.02 2.49 -0.55; O -1.76 0.90 1.72; O 0.59 -1.68 -1.99; O 1.56 -1.52 1.62; O -2.51 -0.51 -1.01; O -0.78 -2.72 0.42; O 2.72 0.54 -0.87; Ga -2.98 -0.03 0.69; In 2.05 2.34 0.11; O 0.98 2.40 1.93; In -0.96 2.94 1.31; In -0.16 -2.43 2.35; O -1.34 1.31 -2.93", "its_own_atoms'_wavenumbers_cm⁻¹": [3311, 3002, 1678, 976, 787, 640, 414, 281, 235], "formation_energy_eV": {"r²SCAN": -0.42, "HSE06": -0.16, "DD-PBE0": -0.21, "HISS": -0.31, "HSE06, relaxed": -0.16}, "to_add_for_a_free_energy_eV": {"against": "0.01 bar of H₂O", "100 °C": 0.86}}}], "two_hydroxyls_over_the_whole_molecule_eV": {"r²SCAN": -1.04, "HSE06": -0.92, "DD-PBE0": -0.9, "HISS": -0.81, "HSE06, relaxed": -0.92}, "note_on_the_runs": "A run of rough relaxations has up to four, with the time of all and the steps of the longest.", "run_times": ["rough r²SCAN relaxations of a search, in our DFT code, 46 runs (180 to 183 atoms): 122 to 3,647 s each on 4 vCPUs (AMD EPYC, Intel Xeon).", "relaxations with a learned potential, and not DFT (183 atoms): 7 s on one shared H100.", "r²SCAN relaxation and single point, in our DFT code, 3 runs (180 to 183 atoms): 211 to 638 s each on 8 vCPUs (AMD EPYC, Intel Xeon).", "single points in HSE06, DD-PBE0, HISS, with the search for lower states, in our DFT code, 2 runs (183 atoms): 40 to 43 s each on one H100.", "HSE06 relaxation and single point, in our DFT code, 2 runs (183 atoms): 23 to 25 s each on one H100.", "r²SCAN force constants by finite differences, in our DFT code, 3 runs (180 to 183 atoms): 656 to 959 s each on 8 vCPUs (AMD EPYC, Intel Xeon).", "the molecule H₂O in each method, with its modes, in our DFT code (3 atoms): 233 s on 8 vCPUs (AMD EPYC).", "rough r²SCAN relaxations of a search, in our DFT code (180 atoms): 70 s on 8 vCPUs (AMD EPYC).", "single points in HSE06, DD-PBE0, HISS, with the search for lower states, in our DFT code (180 atoms): 38 s on one H200.", "HSE06 relaxation and single point, in our DFT code (180 atoms): 19 s on one H200.", "single points in r²SCAN, HSE06, DD-PBE0, HISS, with the search for lower states, in our DFT code (180 atoms): 131 s on one H200.", "single points in HSE06, with the search for lower states, in our DFT code (180 atoms): 2,797 s on 32 vCPUs (Intel Xeon)."]}